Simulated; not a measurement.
{"material": "amorphous In₀.₇Ti₀.₃O₁.₆₅ on 4H-SiC", "family": "amorphous insulators on GaN and silicon carbide", "design": {"channel": "4H-SiC", "host": "In", "guest": "Ti", "share": 0.3, "nitrogen": 0}, "what": "one periodic stack of amorphous In₀.₇Ti₀.₃O₁.₆₅ and 4H-SiC(0001), with two interfaces", "formula": "In28Ti12C120H24O78Si120", "method": "Quenched from the melt with the learned potential PET-MAD, and partly relaxed in r²SCAN with the channel's inner planes held. The barriers use this stack's line-up, HSE06 edges for the channel, and dielectric-dependent PBE0 edges for the vibrating glass. The channel is two mirrored halves, whose backs are capped with hydrogen and face each other across a gap.", "check_against_measurements": {"summary": "Barriers for holes were compared with 18 photoemission values from three groups, mostly of simple oxides on GaN. A change of insulator within one group's values was 0.63 eV off, against 1.03 eV for predicting no change, but among the metal oxides alone it was hardly better than predicting no change. Barriers for electrons failed the same check (1.6 eV off, no better than no change), and oxynitrides, the interface's own dipole and the other properties are unchecked.", "properties": {"barrier for holes": {"bar": "missed, with an error in a change of 0.63 eV, where 0.5 was allowed and predicting no change gives 1.03", "least_change_taken_as_resolved": "0.65 eV"}}, "failed": {"barrier for electrons": "an error in a change of 1.63 eV, against a bar of 0.50 and 1.60 for predicting no change"}}, "known_limit": "Against 12 measured cases on GaN and SiC, ten of this method's conduction edges were within about 0.8 eV, as often high as low. MgO's was about 3 eV too low, and that of an oxide of Al and Ti 1.5 eV too high. So a change in the barrier for electrons between insulators was no better than predicting none.", "caveats": ["By our own rule, a cell is partly crystallised if its cations' strongest Bragg peak is over half a perfect crystal's. Glassy ones have 0.15 to 0.4 of it, and some lie between.", "The hybrid's gaps of these glasses can miss those of real films by about 2 eV either way. Silica's is 9.9 eV against a measured 8.9 (Afanas'ev and Stesmans, 2000), and MgO's barriers on GaN are 2.3 eV for holes and 0.1 for electrons, against a measured 1.2 and 2.8 (Supardan and colleagues, 2019)."], "quench_ps": 14.1, "partly_crystallised": false, "strongest_bragg_peak_of_the_cations": 0.254, "barriers_ev": {"electrons": -1.628, "holes": 2.124}, "r2scan_gap_at_one_k_point_ev": 0.881, "largest_force_left_ev_angstrom": 0.087, "structure_from_learned_potential": {"lattice_angstrom": [[9.228, 5.328, 0.0], [-9.228, 5.328, 0.0], [0.0, 0.0, 45.079]], "sites_fractional": [["Si", 0.0011, 0.5074, 0.6078], ["Si", 0.1709, 0.8368, 0.6085], ["Si", 0.9968, 0.9992, 0.6106], ["Si", 0.1699, 0.3387, 0.6099], ["Si", 0.338, 0.6722, 0.6092], ["Si", 0.3315, 0.1681, 0.6098], ["Si", 0.5032, 0.5052, 0.6077], ["Si", 0.6683, 0.837, 0.6086], ["Si", 0.5036, 0.0044, 0.6087], ["Si", 0.6645, 0.3322, 0.607], ["Si", 0.8351, 0.6703, 0.6069], ["Si", 0.8353, 0.1729, 0.608], ["C", 0.1712, 0.6712, 0.5942], ["C", 0.3361, 0.0038, 0.5948], ["C", 0.1647, 0.1684, 0.5958], ["C", 0.3355, 0.504, 0.5948], ["C", 0.5023, 0.8372, 0.5945], ["C", 0.4985, 0.3351, 0.5944], ["C", 0.6686, 0.6711, 0.5937], ["C", 0.8343, 0.0039, 0.5948], ["C", 0.6679, 0.1687, 0.5934], ["C", 0.8315, 0.5012, 0.5936], ["C", 0.0033, 0.8367, 0.5945], ["C", 0.0035, 0.3386, 0.5947], ["Si", 0.1678, 0.6676, 0.5524], ["Si", 0.3338, 0.0007, 0.5527], ["Si", 0.1659, 0.1668, 0.5533], ["Si", 0.3333, 0.5005, 0.5526], ["Si", 0.5002, 0.834, 0.5525], ["Si", 0.4992, 0.3333, 0.5524], ["Si", 0.6668, 0.6675, 0.5521], ["Si", 0.8337, 0.0006, 0.5527], ["Si", 0.6667, 0.1667, 0.552], ["Si", 0.8328, 0.5, 0.552], ["Si", 0.0009, 0.8343, 0.5525], ["Si", 0.0009, 0.334, 0.5526], ["C", 0.1667, 0.5, 0.5382], ["C", 0.3333, 0.8333, 0.5382], ["C", 0.1667, 1.0, 0.5382], ["C", 0.3333, 0.3333, 0.5382], ["C", 0.5, 0.6667, 0.5382], ["C", 0.5, 0.1667, 0.5382], ["C", 0.6667, 0.5, 0.5382], ["C", 0.8333, 0.8333, 0.5382], ["C", 0.6667, 1.0, 0.5382], ["C", 0.8333, 0.3333, 0.5382], ["C", 0.0, 0.6667, 0.5382], ["C", 0.0, 0.1667, 0.5382], ["Si", 0.1667, 0.5, 0.4962], ["Si", 0.3333, 0.8333, 0.4962], ["Si", 0.1667, 1.0, 0.4962], ["Si", 0.3333, 0.3333, 0.4962], ["Si", 0.5, 0.6667, 0.4962], ["Si", 0.5, 0.1667, 0.4962], ["Si", 0.6667, 0.5, 0.4962], ["Si", 0.8333, 0.8333, 0.4962], ["Si", 0.6667, 1.0, 0.4962], ["Si", 0.8333, 0.3333, 0.4962], ["Si", 0.0, 0.6667, 0.4962], ["Si", 0.0, 0.1667, 0.4962], ["C", 0.1667, 0.6667, 0.4822], ["C", 0.3333, 0.0, 0.4822], ["C", 0.1667, 0.1667, 0.4822], ["C", 0.3333, 0.5, 0.4822], ["C", 0.5, 0.8333, 0.4822], ["C", 0.5, 0.3333, 0.4822], ["C", 0.6667, 0.6667, 0.4822], ["C", 0.8333, 0.0, 0.4822], ["C", 0.6667, 0.1667, 0.4822], ["C", 0.8333, 0.5, 0.4822], ["C", 0.0, 0.8333, 0.4822], ["C", 0.0, 0.3333, 0.4822], ["Si", 0.1667, 0.6667, 0.4403], ["Si", 0.3333, 0.0, 0.4403], ["Si", 0.1667, 0.1667, 0.4403], ["Si", 0.3333, 0.5, 0.4403], ["Si", 0.5, 0.8333, 0.4403], ["Si", 0.5, 0.3333, 0.4403], ["Si", 0.6667, 0.6667, 0.4403], ["Si", 0.8333, 0.0, 0.4403], ["Si", 0.6667, 0.1667, 0.4403], ["Si", 0.8333, 0.5, 0.4403], ["Si", 0.0, 0.8333, 0.4403], ["Si", 0.0, 0.3333, 0.4403], ["C", 1.0, 0.5, 0.4265], ["C", 0.1667, 0.8333, 0.4265], ["C", 0.0, 0.0, 0.4265], ["C", 0.1667, 0.3333, 0.4265], ["C", 0.3333, 0.6667, 0.4265], ["C", 0.3333, 0.1667, 0.4265], ["C", 0.5, 0.5, 0.4265], ["C", 0.6667, 0.8333, 0.4265], ["C", 0.5, 1.0, 0.4265], ["C", 0.6667, 0.3333, 0.4265], ["C", 0.8333, 0.6667, 0.4265], ["C", 0.8333, 0.1667, 0.4265], ["Si", 1.0, 0.5, 0.3845], ["Si", 0.1667, 0.8333, 0.3845], ["Si", 0.0, 0.0, 0.3845], ["Si", 0.1667, 0.3333, 0.3845], ["Si", 0.3333, 0.6667, 0.3845], ["Si", 0.3333, 0.1667, 0.3845], ["Si", 0.5, 0.5, 0.3845], ["Si", 0.6667, 0.8333, 0.3845], ["Si", 0.5, 1.0, 0.3845], ["Si", 0.6667, 0.3333, 0.3845], ["Si", 0.8333, 0.6667, 0.3845], ["Si", 0.8333, 0.1667, 0.3845], ["C", 0.1667, 0.6667, 0.3705], ["C", 0.3333, 0.0, 0.3705], ["C", 0.1667, 0.1667, 0.3705], ["C", 0.3333, 0.5, 0.3705], ["C", 0.5, 0.8333, 0.3705], ["C", 0.5, 0.3333, 0.3705], ["C", 0.6667, 0.6667, 0.3705], ["C", 0.8333, 0.0, 0.3705], ["C", 0.6667, 0.1667, 0.3705], ["C", 0.8333, 0.5, 0.3705], ["C", 0.0, 0.8333, 0.3705], ["C", 0.0, 0.3333, 0.3705], ["H", 0.1667, 0.6667, 0.3468], ["H", 0.3333, 0.0, 0.3468], ["H", 0.1667, 0.1667, 0.3468], ["H", 0.3333, 0.5, 0.3468], ["H", 0.5, 0.8333, 0.3468], ["H", 0.5, 0.3333, 0.3468], ["H", 0.6667, 0.6667, 0.3468], ["H", 0.8333, 0.0, 0.3468], ["H", 0.6667, 0.1667, 0.3468], ["H", 0.8333, 0.5, 0.3468], ["H", 0.0, 0.8333, 0.3468], ["H", 0.0, 0.3333, 0.3468], ["Si", 0.002, 0.5047, 0.9993], ["Si", 0.167, 0.8347, 0.0007], ["Si", 0.9998, 0.0063, 0.9997], ["Si", 0.1663, 0.3355, 0.9997], ["Si", 0.3339, 0.671, 0.9995], ["Si", 0.3346, 0.1698, 0.0011], ["Si", 0.5017, 0.5027, 0.9988], ["Si", 0.6684, 0.8354, 0.999], ["Si", 0.4989, 0.0009, 0.0005], ["Si", 0.6636, 0.3338, 0.9993], ["Si", 0.833, 0.6682, 0.0002], ["Si", 0.8319, 0.1687, 0.002], ["C", 0.1673, 0.6689, 0.0146], ["C", 0.3328, 0.001, 0.0145], ["C", 0.1671, 0.1698, 0.0138], ["C", 0.3334, 0.5027, 0.0127], ["C", 0.501, 0.8353, 0.0135], ["C", 0.5006, 0.3364, 0.0144], ["C", 0.6676, 0.6686, 0.0139], ["C", 0.8332, 0.0022, 0.0146], ["C", 0.6646, 0.1682, 0.0139], ["C", 0.8327, 0.5005, 0.0131], ["C", 0.0001, 0.8371, 0.0132], ["C", 0.0007, 0.3371, 0.014], ["Si", 0.1668, 0.6668, 0.0559], ["Si", 0.3333, 0.9999, 0.0561], ["Si", 0.1666, 0.1673, 0.0558], ["Si", 0.3333, 0.5004, 0.0552], ["Si", 0.5002, 0.8335, 0.0555], ["Si", 0.5005, 0.3343, 0.0558], ["Si", 0.6668, 0.6669, 0.0555], ["Si", 0.8332, 0.9999, 0.056], ["Si", 0.6659, 0.1669, 0.0559], ["Si", 0.833, 0.4999, 0.0554], ["Si", 0.9998, 0.8341, 0.0555], ["Si", 0.0005, 0.3344, 0.0558], ["C", 0.1667, 0.5, 0.0697], ["C", 0.3333, 0.8333, 0.0697], ["C", 0.1667, 1.0, 0.0697], ["C", 0.3333, 0.3333, 0.0697], ["C", 0.5, 0.6667, 0.0697], ["C", 0.5, 0.1667, 0.0697], ["C", 0.6667, 0.5, 0.0697], ["C", 0.8333, 0.8333, 0.0697], ["C", 0.6667, 1.0, 0.0697], ["C", 0.8333, 0.3333, 0.0697], ["C", 0.0, 0.6667, 0.0697], ["C", 0.0, 0.1667, 0.0697], ["Si", 0.1667, 0.5, 0.1117], ["Si", 0.3333, 0.8333, 0.1117], ["Si", 0.1667, 1.0, 0.1117], ["Si", 0.3333, 0.3333, 0.1117], ["Si", 0.5, 0.6667, 0.1117], ["Si", 0.5, 0.1667, 0.1117], ["Si", 0.6667, 0.5, 0.1117], ["Si", 0.8333, 0.8333, 0.1117], ["Si", 0.6667, 1.0, 0.1117], ["Si", 0.8333, 0.3333, 0.1117], ["Si", 0.0, 0.6667, 0.1117], ["Si", 0.0, 0.1667, 0.1117], ["C", 0.1667, 0.6667, 0.1257], ["C", 0.3333, 0.0, 0.1257], ["C", 0.1667, 0.1667, 0.1257], ["C", 0.3333, 0.5, 0.1257], ["C", 0.5, 0.8333, 0.1257], ["C", 0.5, 0.3333, 0.1257], ["C", 0.6667, 0.6667, 0.1257], ["C", 0.8333, 0.0, 0.1257], ["C", 0.6667, 0.1667, 0.1257], ["C", 0.8333, 0.5, 0.1257], ["C", 0.0, 0.8333, 0.1257], ["C", 0.0, 0.3333, 0.1257], ["Si", 0.1667, 0.6667, 0.1676], ["Si", 0.3333, 0.0, 0.1676], ["Si", 0.1667, 0.1667, 0.1676], ["Si", 0.3333, 0.5, 0.1676], ["Si", 0.5, 0.8333, 0.1676], ["Si", 0.5, 0.3333, 0.1676], ["Si", 0.6667, 0.6667, 0.1676], ["Si", 0.8333, 0.0, 0.1676], ["Si", 0.6667, 0.1667, 0.1676], ["Si", 0.8333, 0.5, 0.1676], ["Si", 0.0, 0.8333, 0.1676], ["Si", 0.0, 0.3333, 0.1676], ["C", 1.0, 0.5, 0.1814], ["C", 0.1667, 0.8333, 0.1814], ["C", 0.0, 0.0, 0.1814], ["C", 0.1667, 0.3333, 0.1814], ["C", 0.3333, 0.6667, 0.1814], ["C", 0.3333, 0.1667, 0.1814], ["C", 0.5, 0.5, 0.1814], ["C", 0.6667, 0.8333, 0.1814], ["C", 0.5, 1.0, 0.1814], ["C", 0.6667, 0.3333, 0.1814], ["C", 0.8333, 0.6667, 0.1814], ["C", 0.8333, 0.1667, 0.1814], ["Si", 1.0, 0.5, 0.2234], ["Si", 0.1667, 0.8333, 0.2234], ["Si", 0.0, 0.0, 0.2234], ["Si", 0.1667, 0.3333, 0.2234], ["Si", 0.3333, 0.6667, 0.2234], ["Si", 0.3333, 0.1667, 0.2234], ["Si", 0.5, 0.5, 0.2234], ["Si", 0.6667, 0.8333, 0.2234], ["Si", 0.5, 1.0, 0.2234], ["Si", 0.6667, 0.3333, 0.2234], ["Si", 0.8333, 0.6667, 0.2234], ["Si", 0.8333, 0.1667, 0.2234], ["C", 0.1667, 0.6667, 0.2374], ["C", 0.3333, 0.0, 0.2374], ["C", 0.1667, 0.1667, 0.2374], ["C", 0.3333, 0.5, 0.2374], ["C", 0.5, 0.8333, 0.2374], ["C", 0.5, 0.3333, 0.2374], ["C", 0.6667, 0.6667, 0.2374], ["C", 0.8333, 0.0, 0.2374], ["C", 0.6667, 0.1667, 0.2374], ["C", 0.8333, 0.5, 0.2374], ["C", 0.0, 0.8333, 0.2374], ["C", 0.0, 0.3333, 0.2374], ["H", 0.1667, 0.6667, 0.2611], ["H", 0.3333, 0.0, 0.2611], ["H", 0.1667, 0.1667, 0.2611], ["H", 0.3333, 0.5, 0.2611], ["H", 0.5, 0.8333, 0.2611], ["H", 0.5, 0.3333, 0.2611], ["H", 0.6667, 0.6667, 0.2611], ["H", 0.8333, 0.0, 0.2611], ["H", 0.6667, 0.1667, 0.2611], ["H", 0.8333, 0.5, 0.2611], ["H", 0.0, 0.8333, 0.2611], ["H", 0.0, 0.3333, 0.2611], ["In", 0.6428, 0.5063, 0.9316], ["Ti", 0.5048, 0.0702, 0.7398], ["O", 0.6748, 0.8379, 0.9635], ["In", 0.0041, 0.3746, 0.6698], ["O", 0.5162, 0.1295, 0.6984], ["O", 0.9966, 0.3287, 0.9164], ["O", 0.4718, 0.2266, 0.747], ["O", 0.7066, 0.6823, 0.9033], ["Ti", 0.7602, 0.9122, 0.6802], ["Ti", 0.7516, 0.2822, 0.8254], ["O", 0.2804, 0.651, 0.7659], ["O", 0.2025, 0.119, 0.7208], ["O", 0.1971, 0.5555, 0.6928], ["O", 0.1324, 0.2582, 0.7588], ["O", 0.5644, 0.9566, 0.771], ["O", 0.3824, 0.529, 0.7264], ["In", 0.8305, 0.8443, 0.935], ["O", 0.8334, 0.1881, 0.6443], ["O", 0.8239, 0.9373, 0.8046], ["O", 0.632, 0.1625, 0.904], ["In", 0.621, 0.7772, 0.8243], ["O", 0.4449, 0.829, 0.9063], ["O", 0.8435, 0.2474, 0.8572], ["Ti", 0.3432, 0.8584, 0.9364], ["Ti", 0.9658, 0.178, 0.9409], ["O", 0.0065, 0.8932, 0.8516], ["O", 0.8527, 0.0326, 0.9145], ["O", 0.647, 0.3229, 0.9629], ["O", 0.4927, 0.4024, 0.6956], ["O", 0.6836, 0.38, 0.8564], ["In", 0.344, 0.5426, 0.7961], ["O", 0.9293, 0.9366, 0.7014], ["In", 0.8103, 0.4353, 0.7317], ["O", 0.3205, 0.1639, 0.6454], ["Ti", 0.7598, 0.0824, 0.7698], ["In", 0.3626, 0.512, 0.675], ["O", 0.7113, 0.2038, 0.7483], ["O", 0.1232, 0.7529, 0.8038], ["O", 0.4211, 0.8769, 0.7189], ["O", 0.9997, 0.5237, 0.6432], ["O", 0.325, 0.9748, 0.7669], ["In", 0.506, 0.4439, 0.7432], ["O", 0.8392, 0.1938, 0.803], ["O", 0.1667, 0.8261, 0.9641], ["O", 0.5573, 0.1543, 0.8208], ["O", 0.7158, 0.0431, 0.692], ["Ti", 0.6635, 0.1602, 0.671], ["O", 0.9978, 0.8175, 0.9145], ["In", 0.3569, 0.18, 0.6886], ["O", 0.1656, 0.0527, 0.8067], ["Ti", 0.183, 0.0614, 0.8458], ["O", 0.8417, 0.6702, 0.9633], ["O", 0.6476, 0.7667, 0.7089], ["O", 0.8337, 0.6712, 0.6432], ["O", 0.9949, 0.024, 0.9633], ["Ti", 0.0534, 0.5737, 0.8201], ["O", 0.3311, 0.6831, 0.9631], ["O", 0.2724, 0.5304, 0.8916], ["In", 0.6531, 0.9811, 0.8965], ["Ti", 0.4768, 0.1751, 0.9392], ["In", 0.2684, 0.1584, 0.768], ["O", 0.0135, 0.5227, 0.9632], ["O", 0.0137, 0.5303, 0.7487], ["Ti", 0.0305, 0.1262, 0.7262], ["O", 0.3447, 0.1706, 0.9652], ["O", 0.1524, 0.824, 0.705], ["O", 0.7182, 0.542, 0.755], ["O", 0.8341, 0.1734, 0.9656], ["O", 0.368, 0.2686, 0.851], ["O", 0.976, 0.9779, 0.6465], ["O", 0.9926, 0.8339, 0.7606], ["O", 0.4569, 0.5574, 0.8375], ["O", 0.6696, 0.8371, 0.645], ["O", 0.0972, 0.1785, 0.8588], ["In", 0.4902, 0.7559, 0.7422], ["O", 0.0438, 0.6204, 0.859], ["In", 0.6857, 0.4954, 0.6692], ["O", 0.1507, 0.3286, 0.9629], ["O", 0.1642, 0.4799, 0.825], ["In", 0.8355, 0.3527, 0.8942], ["In", 0.0041, 0.8178, 0.673], ["O", 0.4942, 0.3081, 0.9118], ["In", 0.8702, 0.6916, 0.8733], ["O", 0.5139, 0.515, 0.6442], ["In", 0.2893, 0.7829, 0.6786], ["In", 0.5665, 0.445, 0.8254], ["In", 0.2614, 0.3949, 0.8588], ["In", 0.9454, 0.8256, 0.805], ["O", 0.0282, 0.2691, 0.7065], ["O", 0.5177, 0.0156, 0.6451], ["O", 0.8405, 0.6257, 0.7008], ["In", 0.1886, 0.5095, 0.9344], ["O", 0.7094, 0.9278, 0.8583], ["O", 0.7992, 0.3415, 0.6905], ["O", 0.4111, 0.3795, 0.7881], ["O", 0.3538, 0.6805, 0.6458], ["O", 0.4076, 0.7891, 0.8331], ["Ti", 0.0125, 0.6861, 0.9363], ["In", 0.2787, 0.7147, 0.8716], ["In", 0.4911, 0.1853, 0.8714], ["O", 0.8557, 0.0204, 0.7473], ["O", 0.1765, 0.356, 0.6466], ["In", 0.8134, 0.7538, 0.7337], ["O", 0.6531, 0.3171, 0.6435], ["O", 0.3457, 0.0094, 0.9183], ["In", 0.3759, 0.9389, 0.8101], ["O", 0.4861, 0.0014, 0.9637], ["O", 0.5042, 0.5046, 0.9633], ["O", 0.8648, 0.4626, 0.8092], ["O", 0.3106, 0.9885, 0.8549], ["O", 0.1713, 0.6949, 0.9163], ["In", 0.8981, 0.092, 0.8387], ["O", 0.8502, 0.5326, 0.9126], ["In", 0.1584, 0.4602, 0.7365], ["O", 0.5587, 0.6873, 0.7802], ["O", 0.7568, 0.6608, 0.8308], ["O", 0.1761, 0.8377, 0.6451], ["In", 0.149, 0.7648, 0.7505]]}, "structure_after_r2scan": {"lattice_angstrom": [[9.228, 5.328, 0.0], [-9.228, 5.328, 0.0], [0.0, 0.0, 45.079]], "sites_fractional": [["Si", 0.0012, 0.5034, 0.6081], ["Si", 0.1703, 0.8333, 0.6084], ["Si", 0.9971, 0.9947, 0.6103], ["Si", 0.1681, 0.3328, 0.6089], ["Si", 0.3364, 0.6667, 0.6088], ["Si", 0.3315, 0.165, 0.609], ["Si", 0.5021, 0.5007, 0.6071], ["Si", 0.6671, 0.8324, 0.6078], ["Si", 0.5025, 0.0005, 0.6073], ["Si", 0.664, 0.3276, 0.6066], ["Si", 0.8335, 0.6655, 0.6069], ["Si", 0.8336, 0.1675, 0.6071], ["C", 0.1702, 0.6676, 0.5943], ["C", 0.3349, 0.0004, 0.5945], ["C", 0.1641, 0.1642, 0.5954], ["C", 0.3343, 0.4995, 0.5946], ["C", 0.5007, 0.8325, 0.5942], ["C", 0.4988, 0.332, 0.5941], ["C", 0.6678, 0.6671, 0.5935], ["C", 0.8339, 0.9998, 0.5948], ["C", 0.6674, 0.1651, 0.5928], ["C", 0.8316, 0.4976, 0.5938], ["C", 0.0023, 0.8322, 0.5945], ["C", 0.002, 0.3347, 0.5946], ["Si", 0.1676, 0.667, 0.5524], ["Si", 0.3334, 0.0, 0.5524], ["Si", 0.1657, 0.1659, 0.5529], ["Si", 0.3332, 0.4998, 0.5524], ["Si", 0.4999, 0.833, 0.5523], ["Si", 0.4994, 0.3329, 0.5522], ["Si", 0.6668, 0.6668, 0.5519], ["Si", 0.8337, 0.9999, 0.5525], ["Si", 0.6667, 0.1663, 0.5516], ["Si", 0.8329, 0.4994, 0.5521], ["Si", 0.0007, 0.8334, 0.5525], ["Si", 0.0005, 0.3335, 0.5525], ["C", 0.1667, 0.5, 0.5382], ["C", 0.3333, 0.8333, 0.5382], ["C", 0.1667, 1.0, 0.5382], ["C", 0.3333, 0.3333, 0.5382], ["C", 0.5, 0.6667, 0.5382], ["C", 0.5, 0.1667, 0.5382], ["C", 0.6667, 0.5, 0.5382], ["C", 0.8333, 0.8333, 0.5382], ["C", 0.6667, 1.0, 0.5382], ["C", 0.8333, 0.3333, 0.5382], ["C", 0.0, 0.6667, 0.5382], ["C", 0.0, 0.1667, 0.5382], ["Si", 0.1667, 0.5, 0.4962], ["Si", 0.3333, 0.8333, 0.4962], ["Si", 0.1667, 1.0, 0.4962], ["Si", 0.3333, 0.3333, 0.4962], ["Si", 0.5, 0.6667, 0.4962], ["Si", 0.5, 0.1667, 0.4962], ["Si", 0.6667, 0.5, 0.4962], ["Si", 0.8333, 0.8333, 0.4962], ["Si", 0.6667, 1.0, 0.4962], ["Si", 0.8333, 0.3333, 0.4962], ["Si", 0.0, 0.6667, 0.4962], ["Si", 0.0, 0.1667, 0.4962], ["C", 0.1667, 0.6667, 0.4822], ["C", 0.3333, 0.0, 0.4822], ["C", 0.1667, 0.1667, 0.4822], ["C", 0.3333, 0.5, 0.4822], ["C", 0.5, 0.8333, 0.4822], ["C", 0.5, 0.3333, 0.4822], ["C", 0.6667, 0.6667, 0.4822], ["C", 0.8333, 0.0, 0.4822], ["C", 0.6667, 0.1667, 0.4822], ["C", 0.8333, 0.5, 0.4822], ["C", 0.0, 0.8333, 0.4822], ["C", 0.0, 0.3333, 0.4822], ["Si", 0.1667, 0.6667, 0.4403], ["Si", 0.3333, 0.0, 0.4403], ["Si", 0.1667, 0.1667, 0.4403], ["Si", 0.3333, 0.5, 0.4403], ["Si", 0.5, 0.8333, 0.4403], ["Si", 0.5, 0.3333, 0.4403], ["Si", 0.6667, 0.6667, 0.4403], ["Si", 0.8333, 0.0, 0.4403], ["Si", 0.6667, 0.1667, 0.4403], ["Si", 0.8333, 0.5, 0.4403], ["Si", 0.0, 0.8333, 0.4403], ["Si", 0.0, 0.3333, 0.4403], ["C", 1.0, 0.5, 0.4265], ["C", 0.1667, 0.8333, 0.4265], ["C", 0.0, 0.0, 0.4265], ["C", 0.1667, 0.3333, 0.4265], ["C", 0.3333, 0.6667, 0.4265], ["C", 0.3333, 0.1667, 0.4265], ["C", 0.5, 0.5, 0.4265], ["C", 0.6667, 0.8333, 0.4265], ["C", 0.5, 1.0, 0.4265], ["C", 0.6667, 0.3333, 0.4265], ["C", 0.8333, 0.6667, 0.4265], ["C", 0.8333, 0.1667, 0.4265], ["Si", 1.0, 0.5, 0.3845], ["Si", 0.1667, 0.8333, 0.3845], ["Si", 0.0, 0.0, 0.3845], ["Si", 0.1667, 0.3333, 0.3845], ["Si", 0.3333, 0.6667, 0.3845], ["Si", 0.3333, 0.1667, 0.3845], ["Si", 0.5, 0.5, 0.3845], ["Si", 0.6667, 0.8333, 0.3845], ["Si", 0.5, 1.0, 0.3845], ["Si", 0.6667, 0.3333, 0.3845], ["Si", 0.8333, 0.6667, 0.3845], ["Si", 0.8333, 0.1667, 0.3845], ["C", 0.1667, 0.6667, 0.3705], ["C", 0.3333, 0.0, 0.3705], ["C", 0.1667, 0.1667, 0.3705], ["C", 0.3333, 0.5, 0.3705], ["C", 0.5, 0.8333, 0.3705], ["C", 0.5, 0.3333, 0.3705], ["C", 0.6667, 0.6667, 0.3705], ["C", 0.8333, 0.0, 0.3705], ["C", 0.6667, 0.1667, 0.3705], ["C", 0.8333, 0.5, 0.3705], ["C", 0.0, 0.8333, 0.3705], ["C", 0.0, 0.3333, 0.3705], ["H", 0.1667, 0.6667, 0.3468], ["H", 0.3333, 0.0, 0.3468], ["H", 0.1667, 0.1667, 0.3468], ["H", 0.3333, 0.5, 0.3468], ["H", 0.5, 0.8333, 0.3468], ["H", 0.5, 0.3333, 0.3468], ["H", 0.6667, 0.6667, 0.3468], ["H", 0.8333, 0.0, 0.3468], ["H", 0.6667, 0.1667, 0.3468], ["H", 0.8333, 0.5, 0.3468], ["H", 0.0, 0.8333, 0.3468], ["H", 0.0, 0.3333, 0.3468], ["Si", 0.0003, 0.5015, 0.9994], ["Si", 0.1656, 0.8321, 0.0004], ["Si", 0.9991, 0.0038, 0.9999], ["Si", 0.1649, 0.3326, 0.9997], ["Si", 0.3325, 0.6684, 0.9993], ["Si", 0.3332, 0.1674, 0.0014], ["Si", 0.4994, 0.5002, 0.9988], ["Si", 0.667, 0.8333, 0.9987], ["Si", 0.4971, 0.9979, 0.0006], ["Si", 0.6627, 0.3317, 0.9999], ["Si", 0.8316, 0.6648, 0.0004], ["Si", 0.8308, 0.1661, 0.0016], ["C", 0.1661, 0.6667, 0.0142], ["C", 0.3313, 0.9987, 0.0143], ["C", 0.1663, 0.1677, 0.0138], ["C", 0.3318, 0.5005, 0.0126], ["C", 0.4999, 0.833, 0.0132], ["C", 0.4993, 0.3345, 0.0144], ["C", 0.6663, 0.6665, 0.0135], ["C", 0.832, 0.0, 0.0143], ["C", 0.6636, 0.1656, 0.0137], ["C", 0.8318, 0.4981, 0.0132], ["C", 0.999, 0.8346, 0.0129], ["C", 0.9992, 0.3343, 0.0137], ["Si", 0.1666, 0.6665, 0.0558], ["Si", 0.3328, 0.9993, 0.0561], ["Si", 0.1665, 0.167, 0.0559], ["Si", 0.3329, 0.5, 0.0552], ["Si", 0.5, 0.833, 0.0555], ["Si", 0.5002, 0.334, 0.0559], ["Si", 0.6665, 0.6665, 0.0554], ["Si", 0.8329, 0.9995, 0.0559], ["Si", 0.6658, 0.1663, 0.0559], ["Si", 0.8328, 0.4993, 0.0556], ["Si", 0.9997, 0.8337, 0.0556], ["Si", 0.0002, 0.3339, 0.0558], ["C", 0.1667, 0.5, 0.0697], ["C", 0.3333, 0.8333, 0.0697], ["C", 0.1667, 1.0, 0.0697], ["C", 0.3333, 0.3333, 0.0697], ["C", 0.5, 0.6667, 0.0697], ["C", 0.5, 0.1667, 0.0697], ["C", 0.6667, 0.5, 0.0697], ["C", 0.8333, 0.8333, 0.0697], ["C", 0.6667, 1.0, 0.0697], ["C", 0.8333, 0.3333, 0.0697], ["C", 0.0, 0.6667, 0.0697], ["C", 0.0, 0.1667, 0.0697], ["Si", 0.1667, 0.5, 0.1117], ["Si", 0.3333, 0.8333, 0.1117], ["Si", 0.1667, 1.0, 0.1117], ["Si", 0.3333, 0.3333, 0.1117], ["Si", 0.5, 0.6667, 0.1117], ["Si", 0.5, 0.1667, 0.1117], ["Si", 0.6667, 0.5, 0.1117], ["Si", 0.8333, 0.8333, 0.1117], ["Si", 0.6667, 1.0, 0.1117], ["Si", 0.8333, 0.3333, 0.1117], ["Si", 0.0, 0.6667, 0.1117], ["Si", 0.0, 0.1667, 0.1117], ["C", 0.1667, 0.6667, 0.1257], ["C", 0.3333, 0.0, 0.1257], ["C", 0.1667, 0.1667, 0.1257], ["C", 0.3333, 0.5, 0.1257], ["C", 0.5, 0.8333, 0.1257], ["C", 0.5, 0.3333, 0.1257], ["C", 0.6667, 0.6667, 0.1257], ["C", 0.8333, 0.0, 0.1257], ["C", 0.6667, 0.1667, 0.1257], ["C", 0.8333, 0.5, 0.1257], ["C", 0.0, 0.8333, 0.1257], ["C", 0.0, 0.3333, 0.1257], ["Si", 0.1667, 0.6667, 0.1676], ["Si", 0.3333, 0.0, 0.1676], ["Si", 0.1667, 0.1667, 0.1676], ["Si", 0.3333, 0.5, 0.1676], ["Si", 0.5, 0.8333, 0.1676], ["Si", 0.5, 0.3333, 0.1676], ["Si", 0.6667, 0.6667, 0.1676], ["Si", 0.8333, 0.0, 0.1676], ["Si", 0.6667, 0.1667, 0.1676], ["Si", 0.8333, 0.5, 0.1676], ["Si", 0.0, 0.8333, 0.1676], ["Si", 0.0, 0.3333, 0.1676], ["C", 1.0, 0.5, 0.1814], ["C", 0.1667, 0.8333, 0.1814], ["C", 0.0, 0.0, 0.1814], ["C", 0.1667, 0.3333, 0.1814], ["C", 0.3333, 0.6667, 0.1814], ["C", 0.3333, 0.1667, 0.1814], ["C", 0.5, 0.5, 0.1814], ["C", 0.6667, 0.8333, 0.1814], ["C", 0.5, 1.0, 0.1814], ["C", 0.6667, 0.3333, 0.1814], ["C", 0.8333, 0.6667, 0.1814], ["C", 0.8333, 0.1667, 0.1814], ["Si", 1.0, 0.5, 0.2234], ["Si", 0.1667, 0.8333, 0.2234], ["Si", 0.0, 0.0, 0.2234], ["Si", 0.1667, 0.3333, 0.2234], ["Si", 0.3333, 0.6667, 0.2234], ["Si", 0.3333, 0.1667, 0.2234], ["Si", 0.5, 0.5, 0.2234], ["Si", 0.6667, 0.8333, 0.2234], ["Si", 0.5, 1.0, 0.2234], ["Si", 0.6667, 0.3333, 0.2234], ["Si", 0.8333, 0.6667, 0.2234], ["Si", 0.8333, 0.1667, 0.2234], ["C", 0.1667, 0.6667, 0.2374], ["C", 0.3333, 0.0, 0.2374], ["C", 0.1667, 0.1667, 0.2374], ["C", 0.3333, 0.5, 0.2374], ["C", 0.5, 0.8333, 0.2374], ["C", 0.5, 0.3333, 0.2374], ["C", 0.6667, 0.6667, 0.2374], ["C", 0.8333, 0.0, 0.2374], ["C", 0.6667, 0.1667, 0.2374], ["C", 0.8333, 0.5, 0.2374], ["C", 0.0, 0.8333, 0.2374], ["C", 0.0, 0.3333, 0.2374], ["H", 0.1667, 0.6667, 0.2611], ["H", 0.3333, 0.0, 0.2611], ["H", 0.1667, 0.1667, 0.2611], ["H", 0.3333, 0.5, 0.2611], ["H", 0.5, 0.8333, 0.2611], ["H", 0.5, 0.3333, 0.2611], ["H", 0.6667, 0.6667, 0.2611], ["H", 0.8333, 0.0, 0.2611], ["H", 0.6667, 0.1667, 0.2611], ["H", 0.8333, 0.5, 0.2611], ["H", 0.0, 0.8333, 0.2611], ["H", 0.0, 0.3333, 0.2611], ["In", 0.6399, 0.4974, 0.933], ["Ti", 0.4881, 0.0391, 0.7378], ["O", 0.6723, 0.8359, 0.9629], ["In", 0.9978, 0.3569, 0.6692], ["O", 0.507, 0.1074, 0.6976], ["O", 0.9992, 0.3195, 0.9155], ["O", 0.4492, 0.1928, 0.7455], ["O", 0.7002, 0.6738, 0.9046], ["Ti", 0.7417, 0.8843, 0.6806], ["Ti", 0.7332, 0.2454, 0.8251], ["O", 0.265, 0.6208, 0.7658], ["O", 0.1846, 0.0844, 0.719], ["O", 0.191, 0.5284, 0.6932], ["O", 0.1174, 0.2215, 0.7581], ["O", 0.5488, 0.9261, 0.7693], ["O", 0.3674, 0.4967, 0.7282], ["In", 0.8311, 0.8371, 0.9363], ["O", 0.8283, 0.1774, 0.6437], ["O", 0.8173, 0.8942, 0.8068], ["O", 0.6339, 0.1476, 0.906], ["In", 0.6129, 0.7399, 0.8258], ["O", 0.4368, 0.8195, 0.9058], ["O", 0.8292, 0.2148, 0.8572], ["Ti", 0.3392, 0.8519, 0.9366], ["Ti", 0.9653, 0.1703, 0.9412], ["O", 0.0027, 0.8573, 0.8519], ["O", 0.8568, 0.0242, 0.9138], ["O", 0.6462, 0.3201, 0.9632], ["O", 0.4789, 0.3796, 0.695], ["O", 0.6598, 0.3318, 0.8557], ["In", 0.3332, 0.5169, 0.797], ["O", 0.9117, 0.9059, 0.7011], ["In", 0.7966, 0.4105, 0.7304], ["O", 0.3241, 0.1651, 0.6446], ["Ti", 0.7426, 0.0571, 0.768], ["In", 0.3533, 0.4883, 0.6739], ["O", 0.6945, 0.1748, 0.7463], ["O", 0.1024, 0.7113, 0.8034], ["O", 0.4104, 0.8505, 0.7174], ["O", 0.004, 0.5172, 0.6438], ["O", 0.3072, 0.9393, 0.7657], ["In", 0.4907, 0.4114, 0.7437], ["O", 0.8197, 0.152, 0.8028], ["O", 0.1647, 0.8217, 0.9634], ["O", 0.5462, 0.1285, 0.8142], ["O", 0.7053, 0.0205, 0.6913], ["Ti", 0.6588, 0.1434, 0.6696], ["O", 0.9924, 0.8042, 0.9149], ["In", 0.346, 0.156, 0.6878], ["O", 0.1577, 0.0174, 0.807], ["Ti", 0.1748, 0.029, 0.8459], ["O", 0.8388, 0.662, 0.9633], ["O", 0.6289, 0.7363, 0.7091], ["O", 0.8278, 0.6612, 0.6434], ["O", 0.9952, 0.0198, 0.9633], ["Ti", 0.0395, 0.5349, 0.821], ["O", 0.3291, 0.6795, 0.9626], ["O", 0.2696, 0.5169, 0.8907], ["In", 0.6515, 0.9628, 0.8982], ["Ti", 0.4776, 0.1704, 0.9408], ["In", 0.2502, 0.1222, 0.7676], ["O", 0.0101, 0.5166, 0.9629], ["O", 0.9986, 0.4953, 0.7475], ["Ti", 0.0158, 0.095, 0.7251], ["O", 0.3423, 0.166, 0.9652], ["O", 0.1314, 0.7857, 0.7049], ["O", 0.7032, 0.5111, 0.7551], ["O", 0.8323, 0.1682, 0.9649], ["O", 0.3513, 0.2299, 0.8533], ["O", 0.9786, 0.9705, 0.6462], ["O", 0.9763, 0.799, 0.7607], ["O", 0.4429, 0.5199, 0.8383], ["O", 0.6648, 0.8266, 0.6444], ["O", 0.0858, 0.1464, 0.8568], ["In", 0.4726, 0.7241, 0.7423], ["O", 0.0351, 0.5839, 0.8594], ["In", 0.6732, 0.4809, 0.6682], ["O", 0.149, 0.3229, 0.9627], ["O", 0.1467, 0.437, 0.824], ["In", 0.8333, 0.3359, 0.8934], ["In", 0.9978, 0.804, 0.6722], ["O", 0.4954, 0.2991, 0.9124], ["In", 0.8563, 0.6702, 0.8752], ["O", 0.5116, 0.5082, 0.6438], ["In", 0.2685, 0.7503, 0.6781], ["In", 0.5451, 0.4012, 0.8262], ["In", 0.2451, 0.3651, 0.86], ["In", 0.9349, 0.7829, 0.8058], ["O", 0.0188, 0.2397, 0.7053], ["O", 0.5182, 0.0097, 0.6437], ["O", 0.8239, 0.5983, 0.7009], ["In", 0.1911, 0.5025, 0.9341], ["O", 0.6878, 0.902, 0.8581], ["O", 0.7953, 0.3186, 0.6902], ["O", 0.3961, 0.3456, 0.7886], ["O", 0.3483, 0.6668, 0.6456], ["O", 0.3889, 0.7482, 0.8305], ["Ti", 0.0092, 0.6739, 0.9367], ["In", 0.2739, 0.7039, 0.8712], ["In", 0.4733, 0.1503, 0.8757], ["O", 0.8397, 0.9903, 0.7472], ["O", 0.1707, 0.3428, 0.6459], ["In", 0.7973, 0.7248, 0.7339], ["O", 0.6525, 0.3079, 0.6432], ["O", 0.3471, 0.0069, 0.9173], ["In", 0.372, 0.9096, 0.8083], ["O", 0.482, 0.9957, 0.9635], ["O", 0.4978, 0.4993, 0.9631], ["O", 0.8512, 0.4253, 0.8093], ["O", 0.3093, 0.9546, 0.8539], ["O", 0.1681, 0.6861, 0.916], ["In", 0.883, 0.0582, 0.8386], ["O", 0.8447, 0.5189, 0.911], ["In", 0.1449, 0.4261, 0.7366], ["O", 0.5451, 0.6591, 0.7811], ["O", 0.7415, 0.62, 0.8329], ["O", 0.1762, 0.8335, 0.6453], ["In", 0.1303, 0.7285, 0.7506]]}, "definitions": "The barrier for holes is the channel's valence edge less the insulator's, and that for electrons is the insulator's conduction edge less the channel's. By our own rule, the glass's valence edge passes over one filled level for every 20 anions, which in oxides usually puts it 0.2 to 0.7 eV under the highest, and with nitrogen can put it further. Its conduction edge passes over up to as many empty levels that are spread over fewer than ten atoms.", "run_times": ["r²SCAN and HSE06 on the channel's crystal (8 atoms): 8 s on 16 vCPUs (Intel Xeon).", "melt, quench and vibrations of the glass with PET-MAD, 6 runs (114 atoms): 1,608 to 2,922 s each on 4 vCPUs (AMD EPYC, Intel Xeon).", "r²SCAN relaxation of the glass in the DFT code, 6 runs (114 atoms): 262 to 987 s each on 16 vCPUs (AMD EPYC, Intel Xeon).", "levels of the glass in the DFT code, once with HSE06 and twice with dielectric-dependent PBE0, 6 runs (114 atoms): 445 to 1,328 s each on 16 vCPUs (AMD EPYC, Intel Xeon).", "melt and quench of the insulator on the channel with PET-MAD, 10 runs (286 atoms): 1,519 to 1,803 s each on 16 vCPUs (AMD EPYC).", "r²SCAN relaxation of the stack in the DFT code, 10 runs (382 atoms): 221 to 742 s each on 16 vCPUs (AMD EPYC, Intel Xeon)."]}